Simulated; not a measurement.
{"formula": "CsLuP2O7", "space_group": "P2_1/c", "property": "electric field gradients and quadrupole couplings", "method": {"name": "r²SCAN", "program": "dft", "known_error": "In our tests on 74 crystals, 83 quadrupole couplings of various elements lay typically 10% from the measured ones, and within 25% four times in five, though small ones can be far off."}, "notes": ["The gradients are for atoms at rest. Vzz is the tensor's principal value of largest size. A coupling is the size of eQVzz/h, for the isotope's tabulated quadrupole moment Q (Stone, IAEA, INDC(NDS)-0833, 2021). A site's number counts its element's sites in the structure's order.", "Spin–orbit coupling is left out, which can move the gradients at and beside Lu. In our tests it moved some heavy elements' by next to nothing, and Bi's in Bi₂Se₃ by over half.", "The remaining notes are on the crystal's structure and ground state.", "The gap in r²SCAN is typically 20 to 30% too narrow, by our tests."], "structure": {"cell": {"a": 7.898, "b": 10.751, "c": 8.74, "beta": 104.49}, "sites": [["Cs", "4e", 0.1967, 0.1917, 0.0515], ["Lu", "4e", 0.2371, 0.5996, 0.2552], ["P", "4e", 0.1313, 0.5956, 0.8251], ["P", "4e", 0.4252, 0.6292, 0.6835], ["O", "4e", -0.0016, 0.0019, 0.769], ["O", "4e", 0.0863, 0.727, 0.7624], ["O", "4e", 0.1523, 0.5857, 0.0006], ["O", "4e", 0.3186, 0.559, 0.7947], ["O", "4e", 0.3246, 0.6044, 0.5148], ["O", "4e", 0.395, 0.0695, 0.773], ["O", "4e", 0.4371, 0.7341, 0.2286]], "relaxed_in": "r²SCAN", "starting_structure": "a calculated one from the Materials Project"}, "values": {"sites": {"Cs": {"Vzz_1e21_V_per_m2": -6.68, "asymmetry": 0.52, "isotope": "133Cs", "quadrupole_coupling_size_MHz": 0.554, "highest_NQR_line_MHz": 0.115}, "Lu": {"Vzz_1e21_V_per_m2": 5.41, "asymmetry": 0.22, "isotope": "175Lu", "quadrupole_coupling_size_MHz": 457, "highest_NQR_line_MHz": 97.4}, "P1": {"Vzz_1e21_V_per_m2": 5.25, "asymmetry": 0.12}, "P2": {"Vzz_1e21_V_per_m2": 5.61, "asymmetry": 0.06}, "O1": {"Vzz_1e21_V_per_m2": 8.63, "asymmetry": 0.13, "Vzz_axis": "towards a neighbouring P", "isotope": "17O", "quadrupole_coupling_size_MHz": 5.34, "highest_NQR_line_MHz": 1.6}, "O2": {"Vzz_1e21_V_per_m2": 8.57, "asymmetry": 0.18, "Vzz_axis": "towards a neighbouring P", "isotope": "17O", "quadrupole_coupling_size_MHz": 5.3, "highest_NQR_line_MHz": 1.58}, "O3": {"Vzz_1e21_V_per_m2": 8.91, "asymmetry": 0.2, "Vzz_axis": "towards a neighbouring P", "isotope": "17O", "quadrupole_coupling_size_MHz": 5.51, "highest_NQR_line_MHz": 1.64}, "O4": {"Vzz_1e21_V_per_m2": 12.9, "asymmetry": 0.51, "Vzz_axis": "at 26° to its shortest bond (to P)", "isotope": "17O", "quadrupole_coupling_size_MHz": 7.98, "highest_NQR_line_MHz": 2.29}, "O5": {"Vzz_1e21_V_per_m2": 8.9, "asymmetry": 0.15, "Vzz_axis": "towards a neighbouring P", "isotope": "17O", "quadrupole_coupling_size_MHz": 5.51, "highest_NQR_line_MHz": 1.65}, "O6": {"Vzz_1e21_V_per_m2": 8.76, "asymmetry": 0.21, "Vzz_axis": "towards a neighbouring P", "isotope": "17O", "quadrupole_coupling_size_MHz": 5.43, "highest_NQR_line_MHz": 1.61}, "O7": {"Vzz_1e21_V_per_m2": 8.69, "asymmetry": 0.18, "Vzz_axis": "towards a neighbouring P", "isotope": "17O", "quadrupole_coupling_size_MHz": 5.38, "highest_NQR_line_MHz": 1.6}}}, "ground_state": {"method": "r²SCAN", "program": "dft", "energy_above_hull_meV_per_atom": 0, "magnetic_order": "none"}, "notes_on_the_results": {"notes": ["By Löwdin's projections, O3's p orbital along the axis of Vzz holds 1.55 electrons, and the two across it 1.77 each on average; O4's p orbital along the axis of Vzz holds 1.48 electrons, and the two across it 1.80 each on average; O5's p orbital along the axis of Vzz holds 1.55 electrons, and the two across it 1.77 each on average. These counts move charge from anions to cations, so they compare only between sites with like neighbours, and to about 0.03 electron. In our tests such counts followed large changes of a gradient, but not always those of about 10%."]}, "run_times": {"this_property": ["r²SCAN single point with electric field gradients (44 atoms, 60 k-points): 27 s on 16 vCPUs (AMD EPYC).", "r²SCAN single point (44 atoms, 60 k-points): 38 s on 16 vCPUs (AMD EPYC).", "Together these used 17 vCPU-minutes."]}}